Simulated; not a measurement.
{"series": "Exchange of NEtMe in M(NEtMe)4 with NH3, in the gas", "what_changes": "the central atom, M", "about": "These values are gathered from the members' own records, and the series may have further members that aren't given here. A pair of members is compared in the methods that have both. The methods disagree on it if two put it in opposite orders, each by more than any stated margin, and it's otherwise too close to tell if one is within that margin. Signs are counted likewise. A percentage is null where the mean size is within the margin. Agreement between methods doesn't show that they're right.", "quantities": [{"quantity": "the reaction's enthalpy at 298 K, in kJ/mol", "methods_and_checks": ["Single points, in Gaussian bases, on PBE0-D3(BJ) structures, with shared vibrational and spin–orbit terms. CCSD(T) is in a triple-zeta basis, with MP2's correction to quadruple zeta. A member may never have been made. The check that follows covers only the members that are marked as within it. On 30 measured exchange enthalpies (nearly all the mean, per ligand, of replacing all of a centre's halides, methyls or hydrides with HF or water), ωB97M-V is off by a mean of 5 kJ/mol (11%), and passes the marks that were set beforehand."], "members": [{"member": "Ti(NEtMe)4", "ωB97M-V": 7.7, "PBE0-D3(BJ)": 10.9, "r²SCAN-D4": 9.3, "ωB97M(2)": 11.4}, {"member": "Zr(NEtMe)4", "ωB97M-V": 0.3, "PBE0-D3(BJ)": 3.7, "r²SCAN-D4": 1.6, "ωB97M(2)": 2.9}, {"member": "Hf(NEtMe)4", "ωB97M-V": 3.9, "PBE0-D3(BJ)": 4.9, "r²SCAN-D4": 1.8, "ωB97M(2)": 6.9}, {"member": "V(NEtMe)4", "ωB97M-V": 14.6, "PBE0-D3(BJ)": 16.5, "r²SCAN-D4": 17.1, "ωB97M(2)": 19.9}, {"member": "Si(NEtMe)4", "ωB97M-V": 9.8, "PBE0-D3(BJ)": 7.4, "r²SCAN-D4": 5.6, "ωB97M(2)": 9.0}, {"member": "Ge(NEtMe)4", "ωB97M-V": 10.9, "PBE0-D3(BJ)": 7.7, "r²SCAN-D4": 6.8, "ωB97M(2)": 9.5}, {"member": "Sn(NEtMe)4", "ωB97M-V": -0.8, "PBE0-D3(BJ)": -1.9, "r²SCAN-D4": -3.9, "ωB97M(2)": -0.2}], "agreement": {"margin": 4.0, "all methods": {"on_each_member's_sign": {"agree": 4, "disagree": 0, "too_close_to_tell": 3}, "on_each_pair's_order": {"agree": 10, "disagree": 0, "too_close_to_tell": 11}}, "PBE0-D3(BJ) against ωB97M-V": {"on_each_member's_sign": {"agree": 4, "disagree": 0, "too_close_to_tell": 3}, "on_each_pair's_order": {"agree": 10, "disagree": 0, "too_close_to_tell": 11}, "mean_difference": 0.4, "mean_absolute_difference_as_percent_of_the_mean_size": 33.8, "mean_absolute_difference_in_changes_between_members_as_percent_of_their_mean_size": 46.4}, "r²SCAN-D4 against ωB97M-V": {"on_each_member's_sign": {"agree": 4, "disagree": 0, "too_close_to_tell": 3}, "on_each_pair's_order": {"agree": 12, "disagree": 0, "too_close_to_tell": 9}, "mean_difference": -1.16, "mean_absolute_difference_as_percent_of_the_mean_size": 39.4, "mean_absolute_difference_in_changes_between_members_as_percent_of_their_mean_size": 49.0}, "ωB97M(2) against ωB97M-V": {"on_each_member's_sign": {"agree": 4, "disagree": 0, "too_close_to_tell": 3}, "on_each_pair's_order": {"agree": 12, "disagree": 0, "too_close_to_tell": 9}, "mean_difference": 1.86, "mean_absolute_difference_as_percent_of_the_mean_size": 36.3, "mean_absolute_difference_in_changes_between_members_as_percent_of_their_mean_size": 43.0}}}, {"quantity": "the saddle point's enthalpy over the separate reactants at 298 K, in kJ/mol", "methods_and_checks": ["Single points, in Gaussian bases, on PBE0-D3(BJ) structures, with shared vibrational and spin–orbit terms. CCSD(T) is in a triple-zeta basis, with MP2's correction to quadruple zeta. A member may never have been made. The check that follows covers only the members that are marked as within it. A check on 9 measured activation energies (of β-hydride elimination from alkyls of B, Al and Ga, and of the decay of SiH4, Si2H6 and GeH4) missed its marks, as only 5 gave a saddle in PBE0. With ωB97M-V added for such saddles, 9 of the same cases give one, and ωB97M-V is off by a mean of 10 kJ/mol (6.3%), and most on Si2H6, whose saddle lies under its products. Its changes between like molecules are 83% off, and too few are clear for a verdict. Any complex of the two reactants isn't calculated here. Where a Lewis acid meets a base such as NH3 or H2O, the barrier from their complex can be higher by 100 kJ/mol or more."], "members": [{"member": "Ti(NEtMe)4", "ωB97M-V": 52.7, "PBE0-D3(BJ)": 45.6, "r²SCAN-D4": 42.6, "ωB97M(2)": 48.7}, {"member": "Zr(NEtMe)4", "ωB97M-V": 14.0, "PBE0-D3(BJ)": 8.8, "r²SCAN-D4": 9.0, "ωB97M(2)": 15.1}, {"member": "Hf(NEtMe)4", "ωB97M-V": 8.2, "PBE0-D3(BJ)": 3.9, "r²SCAN-D4": 1.9, "ωB97M(2)": 9.4}, {"member": "V(NEtMe)4", "ωB97M-V": 65.5, "PBE0-D3(BJ)": 62.0, "r²SCAN-D4": 55.3, "ωB97M(2)": 58.6}, {"member": "Si(NEtMe)4", "ωB97M-V": 167.1, "PBE0-D3(BJ)": 157.9, "r²SCAN-D4": 154.3, "ωB97M(2)": 166.5}, {"member": "Ge(NEtMe)4", "ωB97M-V": 135.5, "PBE0-D3(BJ)": 123.5, "r²SCAN-D4": 116.4, "ωB97M(2)": 134.5}, {"member": "Sn(NEtMe)4", "ωB97M-V": 38.7, "PBE0-D3(BJ)": 26.5, "r²SCAN-D4": 19.4, "ωB97M(2)": 38.7}], "agreement": {"margin": 4.0, "all methods": {"on_each_member's_sign": {"agree": 6, "disagree": 0, "too_close_to_tell": 1}, "on_each_pair's_order": {"agree": 21, "disagree": 0}}, "PBE0-D3(BJ) against ωB97M-V": {"on_each_member's_sign": {"agree": 6, "disagree": 0, "too_close_to_tell": 1}, "on_each_pair's_order": {"agree": 21, "disagree": 0}, "mean_difference": -7.64, "mean_absolute_difference_as_percent_of_the_mean_size": 11.1, "mean_absolute_difference_in_changes_between_members_as_percent_of_their_mean_size": 6.1}, "r²SCAN-D4 against ωB97M-V": {"on_each_member's_sign": {"agree": 6, "disagree": 0, "too_close_to_tell": 1}, "on_each_pair's_order": {"agree": 21, "disagree": 0}, "mean_difference": -11.8, "mean_absolute_difference_as_percent_of_the_mean_size": 17.2, "mean_absolute_difference_in_changes_between_members_as_percent_of_their_mean_size": 9.5}, "ωB97M(2) against ωB97M-V": {"on_each_member's_sign": {"agree": 7, "disagree": 0}, "on_each_pair's_order": {"agree": 21, "disagree": 0}, "mean_difference": -1.46, "mean_absolute_difference_as_percent_of_the_mean_size": 3.1, "mean_absolute_difference_in_changes_between_members_as_percent_of_their_mean_size": 4.8}}}]}